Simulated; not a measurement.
{"formula": "GaSn", "space_group": "Cmcm", "property": "plasma frequency and Fermi velocity", "method": {"name": "r²SCAN", "program": "The DFT code and BoltzTraP2 26.3.1", "known_error": "In our tests on 28 metals, its plasma frequencies missed the measured ones by 13% in the median and were mostly too high, most of all in the magnets Fe and FeSn, at 1.7 and 2.6 times the measured."}, "notes": ["BoltzTraP2 interpolated the bands from 1596 irreducible k-points. The sums over the Fermi surface are at 300 K, without spin–orbit coupling. The plasma frequency is Drude's, unscreened. All electrons are taken to have one mean free path λ, which isn't calculated. Correlations that make electrons heavier are left out.", "The remaining notes are on the crystal's structure and ground state.", "r²SCAN puts grey tin, the reference for Sn, about 0.1 eV per atom too far below white tin, the metal (against the real difference in Mehl et al., arXiv:2010.07168). So a metal's formation energy can be about 0.1 eV too high for each Sn atom, as our fit to measured intermetallics also finds, with a wide scatter. That changes its energy above the hull only where elemental Sn is a competing phase."], "structure": {"cell": {"a": 3.013, "b": 17.901, "c": 3.442}, "sites": [["Ga", "4c", 0, 0.2063, 0.25], ["Sn", "4c", 0, 0.9261, 0.25]], "relaxed_in": "r²SCAN", "starting_structure": "a calculated one from the Alexandria database"}, "values": {"plasma_frequency_eV": 9.02, "rms_fermi_velocity_1e5_m_per_s": 12.5, "resistivity_times_mean_free_path_1e-16_ohm_m2": 8.23, "lowest_plasma_frequency_eV": 8.58, "highest_plasma_frequency_eV": 9.73, "resistivity_times_mean_free_path_along_best_axis_1e-16_ohm_m2": 6.83, "resistivity_times_mean_free_path_along_worst_axis_1e-16_ohm_m2": 9.76}, "ground_state": {"method": "r²SCAN", "program": "dft", "energy_above_hull_meV_per_atom": 142, "magnetic_order": "none"}, "notes_on_the_results": {"notes": ["The plasma frequency is 9.73 eV along c, 8.71 along b and 8.58 along a, with a root mean square of 9.02. On their own k-mesh, these sums have 0.46 states per eV and atom at the Fermi level.", "The resistivity times λ is 6.83 × 10⁻¹⁶ Ω m² along c, 8.63 along a and 9.76 along b, with a harmonic mean of 8.23.", "The remaining notes are on the crystal's structure and ground state.", "The crystal's relaxation began in space group P2_1/m with 4 atoms in the primitive cell, and ended within 0.03 Å of the higher symmetry of space group Cmcm."]}, "run_times": {"this_property": ["r²SCAN single point with band energies, 3 runs (4 atoms, 520 k-points): from 17 s to 23 s (both of those: bands at 320 k-points) on 4 vCPUs (Intel Xeon), summing to 60 s.", "r²SCAN single point with band energies, 2 runs (4 atoms, 520 k-points): 5 s (bands at 606 k-points) and 11 s (bands at 1,596 k-points) on 16 vCPUs.", "BoltzTraP2, band interpolation and Boltzmann transport, 3 runs (4 atoms, 7 bands): from 13 s (226 irreducible k-points) to 20 s (1,596 irreducible k-points) on 4 vCPUs (Intel Xeon), summing to 47 s.", "Together these used 11 vCPU-minutes."]}}